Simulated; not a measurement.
{"formula": "NiCr3(PO4)6", "space_group": "P1", "property": "magnetic ground state among collinear orders", "method": {"name": "r²SCAN+U (U = 2.4 eV on Ni and 1 eV on Cr)", "program": "dft", "known_error": "On oxides and halides with a U in our tests, it told rightly whether a magnet has a net moment or is an antiferromagnet in 158 of 184, missed measured ordered moments by 0.3 μB on average, and gave an order to 10 of 11 that really have none. Its competing phases and elements may have used any of our builds. Put on one zero, their energies agreed within 0.13 meV per atom in nine of ten, but about one magnetic run in fifty ended in another state."}, "notes": ["The moments are spins alone, and a site's is that within a sphere whose radius is about 0.4 of its atom's shortest bond.", "A label such as Cr1 counts that element's sites, in the structure's order.", "The polarisation is averaged over about 0.1 eV.", "With a U, an order of the d orbitals can distort a crystal far more than it really does."], "caution": "Some of these results are doubtful; see the notes after them.", "values": {"magnetic_order": "ferromagnetic", "kind_of_order_is_decided_in_this_method": true, "net_moment_μB_per_formula_unit": 4.0, "magnetisation_T": 0.11, "site_moments_μB": {"Ni": 1.0, "Cr1": 1.32, "Cr2": 1.55, "Cr3": 1.68, "O16": -0.12, "O11": -0.1, "O7": -0.12, "O5": -0.13, "O2": -0.11, "O19": -0.14, "O23": -0.06, "O20": -0.07, "O13": -0.04, "O3": -0.06, "O24": -0.05, "O8": -0.1, "O17": -0.11, "O9": -0.13, "O14": -0.11, "O10": -0.08, "O1": -0.11, "O6": -0.05, "O4": -0.08, "O18": -0.1, "O21": -0.09, "O22": -0.06, "O12": -0.09, "O15": -0.08}, "spin_polarisation_at_fermi_level_percent": 100, "whole_band_gap_of_the_insulating_spin_eV": 2.56, "list_of_orders": [{"order": "parallel spins", "energy_meV_per_magnetic_atom": 0}, {"order": "spins opposed in none of the Cr2–Cr3 pairs at 4.60 Å, none of the Cr1–Ni pairs at 4.61 Å, none of the Cr3–Ni pairs at 4.78 Å, all at 4.81 Å and none of the Cr1–Cr2 pairs at 4.83 Å", "energy_meV_per_magnetic_atom": 36}, {"order": "spins opposed in none of the Cr2–Cr3 pairs at 4.60 Å, all of the Cr1–Ni pairs at 4.61 Å, none of the Cr3–Ni pairs at 4.78 Å, none at 4.81 Å and all of the Cr1–Cr2 pairs at 4.83 Å", "energy_meV_per_magnetic_atom": 43}, {"order": "spins opposed in all of the Cr2–Cr3 pairs at 4.60 Å, none of the Cr1–Ni pairs at 4.61 Å, all of the Cr3–Ni pairs at 4.78 Å, all at 4.81 Å and none of the Cr1–Cr2 pairs at 4.83 Å", "energy_meV_per_magnetic_atom": 47}, {"order": "Cr opposed to Ni (spins opposed in none of the Cr2–Cr3 pairs at 4.60 Å, all of the Cr1–Ni pairs at 4.61 Å, all of the Cr3–Ni pairs at 4.78 Å, all at 4.81 Å and none of the Cr1–Cr2 pairs at 4.83 Å) (0.7 μB on Ni)", "energy_meV_per_magnetic_atom": 55}]}, "structure": {"cell": {"a": 8.146, "b": 8.156, "c": 8.529, "alpha": 61.63, "beta": 61.58, "gamma": 60.09}, "sites": [["Ni", "1a", 0, 0, 0], ["Cr", "1a", 0.2194, 0.2121, 0.3529], ["Cr", "1a", 0.4905, 0.494, 0.5196], ["Cr", "1a", 0.7118, 0.7061, 0.874], ["P", "1a", 0.1051, 0.8209, 0.6929], ["P", "1a", 0.3216, 0.6056, 0.1839], ["P", "1a", 0.382, 0.1021, 0.6925], ["P", "1a", 0.6077, 0.8856, 0.1866], ["P", "1a", 0.8233, 0.3785, 0.6916], ["P", "1a", 0.8872, 0.3214, 0.1851], ["O", "1a", 0.0927, 0.2423, 0.2111], ["O", "1a", 0.1348, 0.8279, 0.8531], ["O", "1a", 0.1643, 0.9751, 0.5067], ["O", "1a", 0.1754, 0.8172, 0.1534], ["O", "1a", 0.1801, 0.1401, 0.8464], ["O", "1a", 0.2471, 0.4574, 0.2015], ["O", "1a", 0.2515, 0.6138, 0.6732], ["O", "1a", 0.3521, 0.1598, 0.5041], ["O", "1a", 0.3548, 0.5401, 0.3715], ["O", "1a", 0.4597, 0.0951, 0.1979], ["O", "1a", 0.4625, 0.2477, 0.6721], ["O", "1a", 0.5273, 0.5762, 0.032], ["O", "1a", 0.5326, 0.8922, 0.7279], ["O", "1a", 0.5398, 0.733, 0.3732], ["O", "1a", 0.5844, 0.8659, 0.0282], ["O", "1a", 0.6173, 0.4576, 0.6722], ["O", "1a", 0.7296, 0.3592, 0.369], ["O", "1a", 0.8166, 0.856, 0.1611], ["O", "1a", 0.8269, 0.1823, 0.853], ["O", "1a", 0.8398, 0.532, 0.7331], ["O", "1a", 0.8593, 0.1666, 0.1596], ["O", "1a", 0.8813, 0.5173, 0.0259], ["O", "1a", 0.8951, 0.8394, 0.7269], ["O", "1a", 0.9823, 0.3536, 0.5059]], "relaxed_in": "r²SCAN+U (U = 2.4 eV on Ni and 1 eV on Cr)", "starting_structure": "a calculated one from the Alexandria database"}, "ground_state": {"method": "r²SCAN+U", "program": "dft", "energy_above_hull_meV_per_atom": 123}, "notes_on_the_results": {"notes": ["By their coarse meshes of k-points, the list's energies can be several meV off.", "The crystal's relaxation began in space group R3 with 34 atoms in the primitive cell, and didn't keep that symmetry.", "This is the lowest state found from 55 collinear starts. The list's distances and energies, per Ni or Cr atom, are from rougher runs with fewer k-points, on one structure close to the final one. With the two compared states relaxed and with the full k-points, the best other state lies 29 meV per Ni or Cr atom higher. The list leaves out further states, from +45 up.", "The starting structure's symmetry leaves electrons in a partly filled degenerate level, so strains that split it were tried too, and led to this state.", "Parallel spins gain 5.5 meV per Ni or Cr atom on leaving the crystal's symmetry, under which the electrons share a degenerate level's orbitals equally. That comes from filling some of those orbitals rather than others, together with the distortion, and mostly from the filling if the atoms hardly move.", "The electrons with a U may settle in several states, and this is the lowest that a search found in this cell. The orbitals with a U have less symmetry than the starting structure, and the atoms were free to follow.", "It is a half-metal, with its gap in the minority spin.", "The crystal comes out as a metal with its U, which suits insulators: a U favours moments, and an order of charges or orbitals that would open a gap can be missed."]}}